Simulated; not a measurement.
{"formula": "GeAs4Se7", "space_group": "P-3m1", "property": "vacancy", "of": {"defect": "Se vacancy", "charge": 0}, "method": {"name": "r²SCAN+rVV10 supercell, relaxed in a fixed cell", "program": "dft", "known_error": "In 25 pure metals the vacancy's energy was 0.3 eV from the measured one on average and up to 1.1 eV off, and five vacancies other than O's in compounds with a gap were 0.2 to 1.1 eV too low; no alloy or metallic compound was checked, and of magnetic compounds only two oxides, whose O vacancies were 0.3 and 0.9 eV too high."}, "notes": ["Only the neutral defect was calculated, though in a crystal with a gap a charged one may cost less.", "An element's sites are numbered in the order in which the structure lists them."], "caution": "The crystal's structure or ground state is in some doubt; see the notes after the results.", "values": {"formation_energy_with_its_atom_put_in_its_element_eV": null, "element_as": null, "change_of_net_moment_muB": null}, "structure": {"cell": {"a": 3.799, "c": 21.958}, "sites": [["Ge", "1a", 0, 0, 0], ["As", "2d", "1/3", "2/3", 0.1562], ["As", "2d", "1/3", "2/3", 0.4207], ["Se", "1b", 0, 0, 0.5], ["Se", "2c", 0, 0, 0.2211], ["Se", "2d", "1/3", "2/3", 0.6451], ["Se", "2d", "1/3", "2/3", 0.9245]], "relaxed_in": "r²SCAN+rVV10", "starting_structure": "a calculated one from the Alexandria database"}, "ground_state": {"method": "r²SCAN+rVV10", "program": "dft", "energy_above_hull_meV_per_atom": 59, "magnetic_order": "none"}, "notes_on_the_results": {"notes": ["Its energy isn't settled. The crystal itself has a lower form, into which the defect lets it relax. With the atom put back, the supercell of 84 atoms relaxes to 2 meV per atom under the crystal, or 0.21 eV in all. There As has moved furthest, by 0.37 Å, and to within 0.1 Å the space group is P1. In a supercell of 84 atoms that repeats every 10.1 Å, the calculation gave 0.52 eV for the vacancy on Se1, against trigonal Se (space group P3_121). The vacancy is set against the supercell relaxed without it, which lies 0.21 eV under the undistorted crystal. A lone vacancy's energy in this crystal may be very different, so nothing here counts as a value. A learned potential (PET-OMat) gave DFT its first guess.", "The remaining notes are on the crystal's structure and ground state.", "At its size, the gap in r²SCAN+rVV10 is typically 20 to 40% too narrow, by our tests, and can be under half the real one."]}, "run_times": {"this_property": ["The learned potential PET-OMat, relaxations of a supercell with a vacancy (83 atoms, 4 defect positions): 1.7 min on 16 vCPUs (AMD EPYC).", "r²SCAN+rVV10 relaxation in a fixed cell, 15 runs (9 k-points): from 2.2 min (84 atoms, 10 steps) to 10 min (83 atoms, 20 steps) on 16 vCPUs, summing to 82 min.", "r²SCAN+rVV10 single point, 34 runs: from 60 s (83 atoms, 9 k-points) to 6.1 min (83 atoms, 9 k-points, spin-polarised) on 16 vCPUs, summing to 1.7 h.", "r²SCAN+rVV10 single point, 2 runs (12 atoms): 22 s (63 k-points) and 45 s (168 k-points) on 4 vCPUs (Intel Xeon).", "Together these used 49 vCPU-hours.", "Its runs, timed or not, include those on the perfect crystal, but not any shared ones behind its element's energy."]}}